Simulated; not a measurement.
{"formula": "Tl3ThF7", "space_group": "Cmcm", "property": "electronic permittivity and Born charges", "method": {"name": "HSE06 perturbation theory, with the ions held, on the structure from r²SCAN", "program": "dft", "known_error": "In our tests of HSE06 on 19 crystals without moments, the electronic permittivity was typically 2% from the measured one, and at worst 35% too low."}, "notes": ["The indices and the reflectance, at normal incidence, hold well below the gap and above the vibrations, and the polarisability is by Clausius and Mossotti's relation. A single permittivity is a mean over directions, and the single index and the reflectance follow from the mean electronic permittivity. The principal indices are listed lowest first, and the birefringence is their spread.", "Tensors have x along a and y in the plane of a and b, and a Born tensor is that of the atom at its site's listed position, with a row for each direction of the field. An element's sites are numbered in the structure's order.", "The structure's stability wasn't tested in HSE06.", "The values leave out spin–orbit coupling.", "The remaining notes are on the crystal's structure and ground state.", "Without spin–orbit coupling, the gap in r²SCAN of a halide of Tl or Pb is typically about 10% too narrow.", "With spin–orbit coupling a gap in r²SCAN is usually too narrow, so it needn't be nearer the real one than the gap without."], "caution": "Some of these results are doubtful; see the notes after them.", "structure": {"cell": {"a": 9.713, "b": 19.079, "c": 8.471}, "sites": [["Tl", "8f", 0, 0.1365, 0.0351], ["Tl", "8g", 0.1888, 0.9839, 0.25], ["Tl", "8g", 0.2309, 0.7577, 0.25], ["Th", "8f", 0, 0.3919, 0.5007], ["F", "4a", 0, 0, 0], ["F", "4c", 0, 0.323, 0.25], ["F", "4c", 0, 0.4514, 0.25], ["F", "4c", 0, 0.8608, 0.25], ["F", "8e", 0.3676, 0, 0], ["F", "8f", 0, 0.2766, 0.5664], ["F", "8g", 0.1281, 0.6054, 0.25], ["F", "16h", 0.2262, 0.3652, 0.0582]], "relaxed_in": "r²SCAN", "starting_structure": "a measured one from the Crystallography Open Database"}, "values": {"electronic_permittivity": 3.28, "refractive_index": 1.81, "principal_refractive_indices": [1.791, 1.8, 1.841], "birefringence": 0.05, "reflectance_below_the_gap": 0.083, "electronic_polarisability_Å3_per_formula_unit": 20.2, "electronic_permittivity_tensor": [[3.21, 0, 0], [0, 3.24, 0], [0, 0, 3.39]], "born_charges_e": [{"site": "Tl1", "mean": 1.83, "tensor": [[1.52, 0, 0], [0, 1.88, -0.03], [0, 0.05, 2.08]]}, {"site": "Tl2", "mean": 1.79, "tensor": [[1.94, 0.11, 0], [0.11, 1.44, 0], [0, 0, 1.98]]}, {"site": "Tl3", "mean": 1.76, "tensor": [[1.81, 0.31, 0], [0.33, 2.0, 0], [0, 0, 1.47]]}, {"site": "Th", "mean": 5.58, "tensor": [[5.72, 0, 0], [0, 5.56, -0.15], [0, -0.18, 5.46]]}, {"site": "F1", "mean": -1.67, "tensor": [[-1.24, 0, 0], [0, -2.04, -0.03], [0, -0.19, -1.75]]}, {"site": "F2", "mean": -1.42, "tensor": [[-1.27, 0, 0], [0, -1.21, 0], [0, 0, -1.78]]}, {"site": "F3", "mean": -1.46, "tensor": [[-1.17, 0, 0], [0, -1.1, 0], [0, 0, -2.13]]}, {"site": "F4", "mean": -1.9, "tensor": [[-1.19, 0, 0], [0, -1.33, 0], [0, 0, -3.17]]}, {"site": "F5", "mean": -1.56, "tensor": [[-1.56, 0, 0], [0, -1.91, 0.05], [0, 0.14, -1.19]]}, {"site": "F6", "mean": -1.56, "tensor": [[-1.28, 0, 0], [0, -2.3, 0.2], [0, 0.28, -1.1]]}, {"site": "F7", "mean": -1.46, "tensor": [[-1.27, 0.13, 0], [0.12, -1.12, 0], [0, 0, -1.99]]}, {"site": "F8", "mean": -1.57, "tensor": [[-2.23, 0.17, -0.2], [0.23, -1.35, 0.13], [-0.21, 0.16, -1.15]]}]}, "ground_state": {"method": "r²SCAN", "program": "dft", "energy_above_hull_meV_per_atom": 0, "magnetic_order": "none"}, "notes_on_the_results": {"notes": ["Those differ slightly, which adds to the error of any difference between the runs, and can by itself fail a check.", "The field's k-mesh was a little too coarse. So HSE06's response is corrected by two thirds of the change that r²SCAN shows from that mesh to a converged one, since HSE06's electronic permittivity changed by about that share in our tests. Uncorrected, the mean electronic permittivity is 3.26.", "The remaining notes are on the crystal's structure and ground state.", "The crystal's relaxation began in space group P2_1/m with 44 atoms in the primitive cell, and ended within 0.03 Å of the higher symmetry of space group Cmcm.", "Learned potentials relaxed some other structures of this formula and put them higher, and DFT didn't calculate them, so one may still be lower.", "The ground state's band edges weren't searched for again with spin–orbit coupling, so its gap with that may be too wide."]}, "run_times": {"this_property": ["HSE06 single point (44 atoms, 6 k-points): 29 s on 16 vCPUs (AMD EPYC).", "HSE06 DFPT permittivity and Born charges with their ground state (44 atoms, 6 k-points): 16 min on 32 vCPUs (AMD EPYC).", "r²SCAN DFPT permittivity and Born charges with their ground state (44 atoms, 6 k-points): 4.6 min on 16 vCPUs (Intel Xeon).", "r²SCAN DFPT permittivity and Born charges with their ground state (44 atoms, 16 k-points, further k-points of its own for the field's response): 2.7 min on 16 vCPUs (AMD EPYC).", "Together these used 10 vCPU-hours."]}}